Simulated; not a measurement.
{"formula": "MgIn", "space_group": "P4/mmm", "property": "surface energy and work function", "of": {"face": "(0 0 1)", "terminations": ["Mg, with In at 2.19 Å beneath it as cut", "In, with Mg at 2.19 Å beneath it as cut"]}, "method": {"name": "r²SCAN on a slab", "program": "dft", "known_error": "In our r²SCAN tests, work functions were 0.2 eV too low on average and up to 0.7 (37 faces of 16 crystals), and five elements' mean surface energies within 21% of measurement; compounds' are untested."}, "notes": ["The surface stress is rough: in our test on one face of a metal, it went from 0.8 to 1.9 N/m with the mesh and the thickness.", "The cut breaks 38.6 Mg–In (3.16 Å) bonds per nm², for the two new faces together.", "The slab's two sides differ, so its energy and stress are their means, and any pair of numbers is in the order of the terminations.", "The slab is bare and stoichiometric. A learned potential (PET-OMat) chose its cut and starting positions, from which r²SCAN relaxed it, with its middle held. A reconstruction may have been missed, and no other thickness was tried."], "structure": {"cell": {"a": 3.218, "c": 4.38}, "sites": [["Mg", "1a", 0, 0, 0], ["In", "1d", 0.5, 0.5, 0.5]], "relaxed_in": "r²SCAN", "starting_structure": "a measured one from the Crystallography Open Database", "slab": {"atoms": 8, "thickness_A": 17.5, "surface_cell": {"a": 3.22, "b": 3.22, "gamma": 90.0}}}, "values": {"mean_surface_energy_J_per_m2": 0.79, "work_function_eV": [3.95, 4.34], "mean_tensile_surface_stress_averaged_over_directions_N_per_m": 1.2, "outer_atoms_move_out_from_slab_middle_A": [{"Mg": 0.06}, {"In": 0.05}]}, "ground_state": {"method": "r²SCAN", "program": "dft", "energy_above_hull_meV_per_atom": 0, "magnetic_order": "none"}, "notes_on_the_results": {"notes": ["Another cut of this face gives 0.92 J/m²."]}, "run_times": {"this_property": ["The learned potential PET-OMat, first guess at the structure, which DFT may not use (2 atoms): 7 s on 4 vCPUs (Intel Xeon).", "The learned potential PET-OMat, screening and relaxations of candidate slabs, 3 runs (at most 112 atoms): from 12 s (1 face) to 42 s (12 faces) on 16 vCPUs (Intel Xeon), summing to 68 s.", "r²SCAN relaxation in a fixed cell, 5 runs (cell with vacuum): from 11 s (12 atoms, 84 k-points, 4 steps) to 22 s (20 atoms, 60 k-points, 5 steps) on 16 vCPUs (AMD EPYC), summing to 85 s.", "r²SCAN relaxation in a fixed cell (8 atoms, 144 k-points, cell with vacuum, 4 steps): 24 s on 4 vCPUs (AMD EPYC).", "r²SCAN single point, 4 runs (cell with vacuum): from 11 s (12 atoms, 170 k-points) to 26 s (20 atoms, 119 k-points) on 16 vCPUs (AMD EPYC), summing to 73 s.", "r²SCAN single point, 7 runs: from 8 s (2 atoms, 4,335 k-points) to 44 s (10 atoms, 221 k-points, cell with vacuum) on 4 vCPUs (AMD EPYC), summing to 2.6 min.", "Together these used 73 vCPU-minutes.", "These runs were for 6 cuts of its faces together."]}}